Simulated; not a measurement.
{"formula": "Ta4FeGe3", "space_group": "I4/mcm", "property": "Bader charges", "method": {"name": "r²SCAN, with Bader's analysis of the density", "program": "our DFT code", "known_error": "In our tests on over 100 crystals, our DFT code's and VASP's mean charges of an element differed by 0.01 e in the median, and by about 0.3 e at most, in perchlorates, where our DFT code's match a calculation with all the electrons."}, "notes": ["A Bader charge is not an oxidation state: in a salt it's usually smaller, and in an alloy it also counts how the atoms share the space.", "Our own script averages the atoms' charges, and gives any maximum of the density on a bond between two like atoms of a non-metal or metalloid to those atoms.", "Electrons between the atoms, as in an electride, count as an atom's unless the density has a maximum there.", "The values leave out spin–orbit coupling.", "The remaining notes are on the crystal's structure and ground state.", "r²SCAN puts the magnetic metals Cr, Fe and Co too low in energy beside many of their compounds, so one that has been made can seem unstable, most of all where that element is among its competing phases.", "r²SCAN can give a metal moments that are too large, or that the real one lacks, and can choose the wrong order."], "caution": "The crystal's structure or ground state is in some doubt; see the notes after the results.", "structure": {"cell": {"a": 10.07, "c": 4.959}, "sites": [["Ta", "16k", 0.0808, 0.2203, 0], ["Fe", "4b", 0, 0.5, 0.25], ["Ge", "4a", 0, 0, 0.25], ["Ge", "8h", 0.1572, 0.6572, 0]], "relaxed_in": "r²SCAN", "starting_structure": "a calculated one from the Alexandria database"}, "values": {"mean_charges_e": {"Ta": 0.78, "Fe": 0.22, "Ge": -1.11}, "mean_basin_volumes_Å3": {"Ta": 15.4, "Fe": 12.4, "Ge": 17.2}}, "ground_state": {"method": "r²SCAN", "program": "our DFT code", "energy_above_hull_meV_per_atom": 41, "magnetic_order": "ferromagnetic", "kind_of_order_is_decided_in_this_method": false}, "notes_on_the_results": {"notes": ["The remaining notes are on the crystal's structure and ground state.", "The magnetic order is undecided, since the lowest states are too close to rank with confidence."]}, "run_times": {"this_property": ["Our DFT code, r²SCAN single point with Bader charges (16 atoms, 384 k-points, spin-polarised): 55 s on 16 vCPUs (Intel Xeon)."]}}